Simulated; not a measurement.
{"formula": "TiAu", "space_group": "P4/mmm", "property": "plasma frequency and Fermi velocity", "method": {"name": "r²SCAN", "program": "The DFT code and BoltzTraP2 26.3.1", "known_error": "In our tests on 28 metals, its plasma frequencies missed the measured ones by 13% in the median and were mostly too high, most of all in the magnets Fe and FeSn, at 1.7 and 2.6 times the measured."}, "notes": ["BoltzTraP2 interpolated the bands from 276 irreducible k-points. The sums over the Fermi surface are at 300 K, without spin–orbit coupling. The plasma frequency is Drude's, unscreened. All electrons are taken to have one mean free path λ, which isn't calculated. Correlations that make electrons heavier are left out.", "These are the figures of the magnetic order that is given, and can change much with that order.", "The remaining notes are on the crystal's structure and ground state.", "r²SCAN can give a metal moments that are too large, or that the real one lacks, and can choose the wrong order."], "caution": "The crystal's structure or ground state is in some doubt; see the notes after the results.", "structure": {"cell": {"a": 2.93, "c": 3.938}, "sites": [["Ti", "1a", 0, 0, 0], ["Au", "1d", 0.5, 0.5, 0.5]], "relaxed_in": "r²SCAN", "starting_structure": "a calculated one from the Materials Project"}, "values": {"plasma_frequency_eV": 5.88, "rms_fermi_velocity_1e5_m_per_s": 5.48, "resistivity_times_mean_free_path_1e-16_ohm_m2": 8.17, "lowest_plasma_frequency_eV": 5.28, "highest_plasma_frequency_eV": 6.15, "resistivity_times_mean_free_path_along_best_axis_1e-16_ohm_m2": 7.65, "resistivity_times_mean_free_path_along_worst_axis_1e-16_ohm_m2": 9.46}, "ground_state": {"method": "r²SCAN", "program": "dft", "energy_above_hull_meV_per_atom": 47, "magnetic_order": "antiferromagnetic"}, "notes_on_the_results": {"notes": ["The plasma frequency is 6.15 eV in the ab plane and 5.28 along c, with a root mean square of 5.88.", "The resistivity times λ is 7.65 × 10⁻¹⁶ Ω m² in the ab plane and 9.46 along c, with a harmonic mean of 8.17.", "The remaining notes are on the crystal's structure and ground state.", "The crystal's relaxation began in space group Pm-3m with 2 atoms in the primitive cell, and didn't keep that symmetry.", "The crystal lies 47 meV per atom above another structure of this formula, one from the Materials Project in space group Pmma.", "Against the structure on which the magnetic orders were first compared, the lowest one's relaxation strains the crystal by up to 19.0%."]}, "run_times": {"this_property": ["r²SCAN single point with band energies, 3 runs (4 atoms, 3,072 k-points, spin-polarised): from 8 s (bands at 320 k-points) to 18 s (bands at 276 k-points) on 16 vCPUs, summing to 38 s.", "BoltzTraP2, band interpolation and Boltzmann transport, 2 runs (4 atoms, 8 bands): 11 s (105 irreducible k-points) and 13 s (276 irreducible k-points) on 4 vCPUs (AMD EPYC).", "Together these used 12 vCPU-minutes."]}}